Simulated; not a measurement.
{"molecule": "SrBr2", "what": "The cross section and rate for the ionisation of strontium dibromide by electrons, with its polarisability, in the gas", "formula": "Br2Sr", "about": "Each species is calculated as one molecule in vacuum, in its lowest form found. Molecules are chosen to fill series, and some have never been made.", "series": ["The ions of MBr2, in the gas", "The ions of SrX2, in the gas"], "method": {"structure": "The lowest form found of the neutral, a singlet, from starts that the learned potential OrbMol-v2 proposed. It was relaxed in ωB97X-D3(BJ), in PySCF.", "cross_section": "The binary-encounter-Bethe (BEB) model of Kim and Rudd (Phys. Rev. A 50, 3954), a formula with no fitted constant, on the binding and kinetic energies of Hartree–Fock orbitals from PySCF 2.15.1. Those are in def2-TZVP. The level with the largest share (51%) of the orbital that ωB97X-D3(BJ)'s ion lacks is moved to ωB97M-V's vertical ionisation energy, as is any that lies above that, and the others keep Hartree–Fock's energies, which are often too deep. The rates depend strongly on those levels, so they're rougher than the peak. It's the total over all the ions that a collision gives, but leaves out excitation followed by autoionisation. Orbitals of like energies are listed together. Atoms beyond Ne have that basis uncontracted, and SBKJC core potentials, after Huo and Kim (Chem. Phys. Lett. 319, 576). Ionisation from those cores is left out.", "on_G₀W₀'s_levels": "The same sum, on ωB97X-D3(BJ)'s orbitals in that basis, with their binding energies from PySCF's G₀W₀ (density-fitted, by analytic continuation), and with no level moved. Each estimates a band of the photoelectron spectrum, without spin–orbit coupling, though beyond about 20 eV a real band often breaks up into satellites. Levels that DFT puts deeper than 40 eV only keep DFT's energies, and are marked so. A level's make-up is Löwdin's, in the free atoms' orbitals.", "dipole_and_polarisability": "ωB97M-V without its VV10 term, in PySCF, with all electrons in x2c-TZVPPall and diffuse functions. The polarisability is the electronic part alone, from the dipole in small static fields."}, "checks_against_measurements": ["On 13 measured peak cross sections of main-group molecules (etchants, CO2 and halides of Si, Ga, Ge and Sn), BEB on Hartree–Fock's levels is off by a mean of 1.54 Å² (20.6%), and it misses the limits that were set beforehand (20% in values, 50% in their differences, and 85% of those with the right sign). Its mean signed error is -9.8%, and its largest is 3.71 Å². Its differences between related molecules are 38% off, and 10 of the 11 that are clearly not zero have the right sign. On those 13, BEB on G₀W₀'s levels is off by 22.7%, and misses the limits too. On 7 more (alcohols, oxides of nitrogen and C2H2), which are too few to judge, the two are off by 12.5% and 20.6%, or 16.1% and 19.5% with a rough value for SiMe4.", "The rates, and the cross sections away from the peak, aren't checked.", "On 240 measured photoelectron bands up to 20 eV, of 50 small closed-shell molecules with no metal (matched in order), G₀W₀ is off by a mean of 0.24 eV (1.6%) and at most 1.0 eV, which passes the limit of 3% that was set beforehand. On 58 measured first bands of closed shells, many with heavy atoms, G₀W₀ is off by a mean of 0.15 eV (1.3%) and at most 0.5 eV, which passes the limit of 3% that was set beforehand. Radicals' aren't checked.", "On 16 measured polarisabilities (of hydrides, halides, three metallocenes and OsO4), ωB97M-V is off by a mean of 0.31 Å³ (3.6%), which passes the limit of 6% that was set beforehand, as do its trends. It had no case like this one, so this counts as unchecked."], "doubts": ["Some of these results are doubtful; see the notes after them."], "vertical_ionisation_energy_eV": {"ωB97M-V": 9.79, "PBE0-D3(BJ)": 9.33, "r²SCAN-D4": 9.08, "B2GP-PLYP-D3(BJ)": 9.6, "CCSD(T)": 9.86}, "Hartree–Fock_orbitals_[binding_eV,kinetic_eV,electrons]": [[10.3, 16.4, 4], [10.5, 16.5, 4, "moved to the ionisation energy"], [10.6, 17.2, 2], [11.6, 16.8, 2], [26.2, 13.1, 4]], "BEB_cross_section_Å²": {"10 eV": 0.0797, "12 eV": 1.74, "15 eV": 4.61, "20 eV": 8.01, "30 eV": 11.4, "50 eV": 13.0, "70 eV": 12.7, "100 eV": 11.5, "200 eV": 8.24, "500 eV": 4.48, "1000 eV": 2.63}, "its_peak": {"eV": 52, "Å²": 13.0}, "BEB_rate_coefficient_for_Maxwellian_electrons_m³_per_s": {"kT = 2 eV": {"value": 7.8e-16, "with_the_methods'_highest_and_lowest_ionisation_energies": [7.6e-16, 1e-15]}, "kT = 3 eV": {"value": 5.6e-15, "with_the_methods'_highest_and_lowest_ionisation_energies": [5.5e-15, 6.6e-15]}, "kT = 5 eV": {"value": 3e-14, "with_the_methods'_highest_and_lowest_ionisation_energies": [3e-14, 3.4e-14]}, "kT = 10 eV": {"value": 1.2e-13, "with_the_methods'_highest_and_lowest_ionisation_energies": [1.2e-13, 1.3e-13]}}, "on_G₀W₀'s_levels": {"G₀W₀_levels_[binding_eV,kinetic_eV,electrons,make-up]": [[10.1, 16.7, 8, "99% Br 4p"], [10.2, 16.9, 2, "98% Br 4p"], [11.1, 16.9, 2, "93% Br 4p"], [22.3, 13.3, 4, "97% Br 4s"]], "BEB_cross_section_Å²": {"10 eV": 0.00771, "12 eV": 1.88, "15 eV": 4.82, "20 eV": 8.26, "30 eV": 11.9, "50 eV": 13.6, "70 eV": 13.2, "100 eV": 11.9, "200 eV": 8.55, "500 eV": 4.64, "1000 eV": 2.72}, "its_peak": {"eV": 52, "Å²": 13.6}, "BEB_rate_coefficient_for_Maxwellian_electrons_m³_per_s": {"kT = 2 eV": 8.2e-16, "kT = 3 eV": 5.8e-15, "kT = 5 eV": 3.1e-14, "kT = 10 eV": 1.3e-13}, "agreement": "Its first level, at 9.98 eV, is within 1% of ωB97M-V's vertical ionisation energy without its spin–orbit shift. Its peak is 4% above that on Hartree–Fock's levels, and its rate at kT = 3 eV is 5% above theirs."}, "in_ωB97M-V": {"dipole_moment_D": 2.28, "mean_polarisability_Å³": 11.7}, "atoms_in_ωB97X-D3(BJ)_Å": "Sr 0.000 0.000 0.000; Br -0.939 1.669 1.966; Br 1.605 -1.390 -1.739", "notes_on_the_results": {"doubts": ["In r²SCAN-D4, SrBr2⁺ at the neutral's structure slid away from the electronic state that it started in."]}, "run_times": ["ωB97X-D3(BJ) relaxations of a neutral species, with its vibrations, and its single points in four functionals and with spin–orbit coupling, and its ions at that structure, its Hartree–Fock orbitals and its dipole in small fields, in PySCF (3 atoms): 285 s on 4 vCPUs (AMD EPYC).", "ωB97X-D3(BJ) single points of a neutral and its cation, with the neutral's Hartree–Fock orbitals and G0W0 levels, in PySCF (3 atoms): 38 s on 4 vCPUs (AMD EPYC)."]}